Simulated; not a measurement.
{"formula": "MgZn2P2", "space_group": "P-3m1", "property": "Seebeck coefficient against doping and temperature", "of": {"carriers": "holes"}, "method": {"name": "Boltzmann equation at a constant relaxation time, on HSE06's bands with spin–orbit coupling, as our own script fitted them to its levels and r²SCAN's", "program": "The DFT code and BoltzTraP2 26.3.1", "known_error": "In our tests on 16 doped crystals with gaps under 1 eV in r²SCAN, it missed 66 measured coefficients by 20 μV/K in the median, and nine in ten by under 70."}, "notes": ["BoltzTraP2 interpolated the bands from 582 k-points that symmetry leaves distinct, and misses further points near the edges by about 1 meV.", "Each mass is that of one parabolic band with as many holes and the same conductivity or Seebeck coefficient.", "The values without an axis are for grains of all orientations side by side.", "While one sign of carrier conducts, the coefficient depends on how the relaxation time changes with energy, and not on its length. The second set of values has scattering in proportion to the density of states, which in doped crystals missed measurements by more, nearly always falling short, and sometimes had the wrong sign.", "The highest power factor is sought among the dopings of 10¹⁷ to 10²¹ per cm³ that give the coefficient the carriers' own sign, and leave the Fermi level within 0.5 eV of the gap.", "Doping only moves the Fermi level in the static crystal's bands, which is crude at 10²¹ per cm³. Phonon drag and polarons are left out, and whether the crystal can be so doped or so heated isn't calculated."], "caution": "Some of these results are doubtful; see the notes after them.", "values": {"net_doping_per_cm3": [1e+18, 1e+19, 1e+20, 1e+21], "seebeck_coefficient_microvolt_per_K": {"300 K": [526, 333, 176, 42], "600 K": [638, 440, 248, 82], "900 K": [672, 489, 293, 116]}, "seebeck_coefficient_with_scattering_by_density_of_states_microvolt_per_K": {"300 K": [433, 242, 116, 24], "600 K": [567, 372, 195, 52], "900 K": [605, 433, 243, 80]}, "seebeck_coefficient_by_axis_microvolt_per_K": {"a": {"300 K": [521, 329, 173, 43], "600 K": [636, 438, 247, 85], "900 K": [672, 490, 295, 120]}, "c": {"300 K": [536, 344, 182, 40], "600 K": [641, 443, 249, 77], "900 K": [672, 487, 290, 109]}}, "conductivity_over_relaxation_time_1e18_per_ohm_m_s": {"300 K": [0.037, 0.37, 3.6, 41], "600 K": [0.038, 0.38, 3.9, 40], "900 K": [0.04, 0.39, 4.0, 40]}, "conductivity_over_relaxation_time_by_axis_1e18_per_ohm_m_s": {"a": {"300 K": [0.038, 0.38, 3.6, 40], "600 K": [0.038, 0.38, 3.9, 40], "900 K": [0.04, 0.39, 3.9, 40]}, "c": {"300 K": [0.035, 0.35, 3.6, 41], "600 K": [0.039, 0.39, 4.0, 40], "900 K": [0.04, 0.4, 4.0, 39]}}, "undoped_seebeck_coefficient_microvolt_per_K": {"600 K": -587, "900 K": -390}, "undoped_seebeck_coefficient_with_scattering_by_density_of_states_microvolt_per_K": {"600 K": -790, "900 K": -517}, "undoped_seebeck_coefficient_by_axis_microvolt_per_K": {"a": {"600 K": -601, "900 K": -422}, "c": {"600 K": -558, "900 K": -319}}, "undoped_conductivity_over_relaxation_time_1e18_per_ohm_m_s": {"600 K": 8.1e-05, "900 K": 0.0082}, "undoped_conductivity_over_relaxation_time_by_axis_1e18_per_ohm_m_s": {"a": {"600 K": 8.2e-05, "900 K": 0.0086}, "c": {"600 K": 8e-05, "900 K": 0.0075}}, "undoped_carriers_of_each_sign_per_cm3": {"600 K": 540000000000000.0, "900 K": 5.6e+16}, "fermi_level_below_the_valence_band_top_eV": {"300 K": [-0.09, -0.03, 0.05, 0.26], "600 K": [-0.24, -0.12, 0.02, 0.25], "900 K": [-0.41, -0.23, -0.04, 0.24]}, "conductivity_mass_in_electron_masses": {"300 K": [0.76, 0.76, 0.78, 0.7], "600 K": [0.73, 0.73, 0.72, 0.7], "900 K": [0.72, 0.72, 0.71, 0.71]}, "seebeck_mass_in_electron_masses": {"300 K": [1.3, 1.3, 1.7, 1.4], "600 K": [1.5, 1.5, 1.5, 1.4], "900 K": [1.5, 1.5, 1.5, 1.4]}, "highest_power_factor_over_relaxation_time_1e10_W_per_m_K2_s": {"300 K": 13, "600 K": 31, "900 K": 55}, "doping_at_that_power_factor_per_cm3": {"300 K": 2e+20, "600 K": 4e+20, "900 K": 7e+20}, "seebeck_coefficient_at_that_power_factor_microvolt_per_K": {"300 K": 128, "600 K": 147, "900 K": 139}, "gap_of_these_bands_eV": 1.22}, "structure": {"cell": {"a": 3.922, "c": 6.484}, "sites": [["Mg", "1a", 0, 0, 0], ["Zn", "2d", "1/3", "2/3", 0.3675], ["P", "2d", "1/3", "2/3", 0.7562]], "relaxed_in": "r²SCAN", "starting_structure": "a calculated one, made by putting other elements into a structure from the Materials Project or the Crystallography Open Database and relaxing it with the learned potential PET-OMat"}, "ground_state": {"method": "r²SCAN", "program": "dft", "energy_above_hull_meV_per_atom": 0, "magnetic_order": "none"}, "notes_on_the_results": {"notes": ["The bands are r²SCAN's, corrected by a fit to HSE06's own levels at 64 k-points. Near the edges the fit misses a point that is left out of it by about 8 meV, on average.", "The bands have a gap of 1.22 eV, against a gap of 0.92 eV in r²SCAN with spin–orbit coupling.", "Within 0.3 eV of their top, the valence bands have maxima at Γ (one valley, shared by 2 bands) and at Γ (one valley, 0.06 eV lower).", "The undoped crystal's own electrons and holes change the coefficient by 10 μV/K or more up to 10¹⁸ per cm³ at 900 K, and the second set's often at heavier doping and lower temperature too. Those values hang on the gap, and on giving electrons and holes the same relaxation time.", "The undoped values hang on the gap, and the coefficient above all on the assumption that electrons and holes have the same relaxation time. At 600 and 900 K they hold only for a perfect crystal, since a real one's defects can outnumber so few carriers. At 600 K the coefficient can be tens of μV/K off, since the sums count no state over 18 kT from the Fermi level. At 300 K the gap is too wide for the sums to give them.", "The remaining notes are on the crystal's structure and ground state.", "At its size, the gap in r²SCAN is typically 20 to 40% too narrow, by our tests, and can be under half the real one."]}, "run_times": {"this_property": ["r²SCAN+SOC single point with band energies, 5 runs (5 atoms, 144 k-points): from 5 s (bands at 4 k-points) to 12 s (bands at 18 k-points) on 4 vCPUs, summing to 39 s.", "r²SCAN+SOC single point with band energies, 3 runs (5 atoms, 144 k-points): from 11 s (bands at 196 k-points) to 13 s (bands at 255 k-points) on 16 vCPUs, summing to 35 s.", "Gaussian-process model of a hybrid's correction to the bands, 3 runs: 1 to 2 s each on 4 vCPUs (AMD EPYC), summing to 5 s.", "HSE06+SOC single point with band energies, 2 runs (5 atoms, 108 k-points, light settings): 52 s (bands at 25 k-points) and 62 s (bands at 20 k-points) on 16 vCPUs.", "BoltzTraP2, band interpolation and Boltzmann transport (5 atoms, 7 bands, 582 irreducible k-points): 31 s on 4 vCPUs (AMD EPYC).", "BoltzTraP2, band interpolation and search for valleys (5 atoms, 7 bands, 582 irreducible k-points): 27 s on 4 vCPUs (AMD EPYC).", "Together these used 47 vCPU-minutes."]}}